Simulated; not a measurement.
{"formula": "VWMo", "space_group": "Amm2", "property": "orbital make-up of the electronic states", "method": {"name": "r²SCAN, with Löwdin's projections of the states", "program": "our DFT code", "known_error": "In our tests on 61 crystals, our DFT code and VASP agreed within 0.05 eV on a centre and 1 point on a share nine times in ten, but another choice of orbitals often changes a share by 10 to 60% of itself, and typically moves a centre by 0.1 eV, or by 0.3 for an early metal's d and 0.7 for a metal's p."}, "notes": ["Our DFT code projects the states on free atoms' orbitals, made orthogonal by Löwdin's method, and our own script averages over energy, so counts and shares are approximate.", "A shell's centre is the mean energy of the middle 80% of its filled states, over all its element's atoms, and its marks are the means around their 10% and 90% points. Its count includes its share of the bonds, so a formally empty shell has one too.", "Energies are from the Fermi level, and states are counted down to −17 eV. A shell may have gaps between its marks, so its centre is a mean and needn't be a level. Weight in a distant band can pull a mark far out, and the centre too.", "Densities of states are of both spins, and are converged to about 5%, except beside narrow peaks and in dips. Those at the Fermi level are averaged over about 0.1 eV, so beside a steep edge they take in its tail.", "The rest of the states lies in shells that aren't named, such as most elements' outer s, or in no orbital, as between the atoms. Most metals' empty p shells aren't projected on, so their neighbours' counts and shares take in part of that weight.", "These states are calculated without spin–orbit coupling, which would split W 5d."], "caution": "The crystal's structure or ground state is in some doubt; see the notes after the results.", "structure": {"cell": {"a": 4.399, "b": 4.373, "c": 9.293}, "sites": [["V", "2a", 0, 0, 0], ["V", "2b", 0.5, 0, 0.1646], ["W", "2a", 0, 0, 0.3297], ["W", "2b", 0.5, 0, 0.4978], ["Mo", "2a", 0, 0, 0.6642], ["Mo", "2b", 0.5, 0, 0.8323]], "relaxed_in": "r²SCAN", "starting_structure": "a calculated one from the Alexandria database"}, "values": {"filled_shells": {"V 3d": {"electrons_per_atom": 3.9, "centre_eV": -1.63, "lower_mark_eV": -3.8, "upper_mark_eV": -0.4}, "W 5d": {"electrons_per_atom": 5.0, "centre_eV": -2.56, "lower_mark_eV": -4.3, "upper_mark_eV": -0.8}, "Mo 4d": {"electrons_per_atom": 5.3, "centre_eV": -2.56, "lower_mark_eV": -4.4, "upper_mark_eV": -0.8}}, "states_at_the_fermi_level_per_eV_per_atom": 0.42, "mean_states_per_eV_per_atom_in_ranges_from_the_fermi_level": {"−1.5 to 0 eV": 1.19, "−0.3 to 0 eV": 0.54, "0 to 0.3 eV": 0.41, "0 to 1.5 eV": 0.62}, "shares_at_the_fermi_level_percent": {"V 3d": 37, "Mo 4d": 20, "W 5d": 19, "the rest": 23}, "states_at_the_fermi_level_per_eV_per_atom_of_its_element": {"V 3d": 0.46, "W 5d": 0.24, "Mo 4d": 0.25}}, "ground_state": {"method": "r²SCAN", "program": "our DFT code", "energy_above_hull_meV_per_atom": 10, "magnetic_order": "none"}, "notes_on_the_results": {"notes": ["Within 1.5 eV of the Fermi level the density of states, per eV and atom and averaged over about 0.1 eV, is highest (1.62) at −1.05 eV. It stays above half of that from −2.83 to −0.33 eV, which reaches beyond those 1.5 eV. Within 1.5 eV of the Fermi level it is lowest (0.41) at +0.10 eV.", "The remaining notes are on the crystal's structure and ground state.", "Another structure of this formula, one from OQMD in space group I4mm, lies 10 meV per atom below the crystal."]}, "run_times": {"this_property": ["Our DFT code, r²SCAN single point with density of states (6 atoms, 648 k-points, 4,335-point k-mesh for the density of states): 66 s on 16 vCPUs (Intel Xeon)."]}}